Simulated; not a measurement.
{"formula": "Sr2CaIrO6", "space_group": "I4/m", "property": "band gap and magnetic moments under pressure", "method": {"name": "r²SCAN, from cells of slightly less and more volume with the shape and atoms relaxed, at 0 K", "program": "dft", "known_error": "In our tests of r²SCAN on nine mostly stiff crystals without moments, the gap's dE/d ln V was on average 1.0 eV from the measured one and its dE/dP 7 meV per GPa, though a soft crystal's error per GPa can be many times that, and those tests say nothing of a magnet's slopes."}, "notes": ["The slopes leave out spin–orbit coupling, which can change them.", "The remaining notes are on the crystal's structure and ground state.", "The magnetic orders were compared without spin–orbit coupling, which is strong on Ir, and can change which is lowest.", "r²SCAN can choose the wrong magnetic order, or give one to a crystal that really has none."], "caution": "Some of these results are doubtful; see the notes after them.", "values": {"gap_slope_with_pressure_meV_per_GPa": -11.2, "gap_slope_with_log_volume_eV": 1.39, "least_direct_gap_slope_with_log_volume_eV": 0.43, "log_moment_slope_with_log_volume": 0.1, "hydrostatic_bulk_modulus_GPa": 124}, "structure": {"cell": {"a": 5.744, "c": 8.324}, "sites": [["Sr", "4d", 0, 0.5, 0.25], ["Ca", "2a", 0, 0, 0], ["Ir", "2b", 0, 0, 0.5], ["O", "4e", 0, 0, 0.2684], ["O", "8h", 0.2105, 0.3319, 0]], "relaxed_in": "r²SCAN", "starting_structure": "a calculated one from the Open Quantum Materials Database"}, "ground_state": {"method": "r²SCAN", "program": "dft", "energy_above_hull_meV_per_atom": 13, "band_gap_eV": 0.55, "band_gap_with_spin_orbit_eV": 0.58, "magnetic_order": "antiferromagnetic"}, "notes_on_the_results": {"notes": ["With 2% less and more volume (steps of 0.02 in ln V), and the shape and atoms relaxed, in the same magnetic order, the pressure changes by +2.61 and −2.37 GPa, which is a bulk modulus of 124 GPa. Each 1% of volume changes a by 0.37% and c by 0.25%.", "The r²SCAN gap changes by −28 meV when squeezed and by +27 meV when stretched, so dE/d ln V is 1.39 eV and dE/dP is −11.2 meV per GPa.", "The least direct gap changes by −9 meV when squeezed and by +9 meV when stretched, so its dE/d ln V is 0.43 eV and its dE/dP is −3.5 meV per GPa.", "The integral of the spin density's size, which is 0.29 μB per atom, changes by −0.20% when squeezed and by +0.19% when stretched, so d ln m/d ln V is 0.10.", "Its elastic constants didn't settle whether the structure is mechanically stable, and these results are for it with its symmetry kept.", "A slope of under 1 eV in the volume is within the method's error, so even its sign is unsure.", "The remaining notes are on the crystal's structure and ground state.", "The crystal lies 13 meV per atom above another structure of this formula, one from the Materials Project in space group P2_1/c.", "Without a U, the gap in r²SCAN of a compound with moments on an open d shell can be several times too narrow."]}, "run_times": {"this_property": ["r²SCAN relaxation in a fixed cell, 5 runs (20 atoms, 150 k-points, spin-polarised): from 14 s (1 step) to 20 s (3 steps) on 16 vCPUs (AMD EPYC), summing to 87 s.", "r²SCAN single point with band energies, 3 runs (20 atoms, 150 k-points, bands at 18 k-points, spin-polarised): 11 to 17 s each on 16 vCPUs (AMD EPYC), summing to 43 s.", "Together these used 35 vCPU-minutes."]}}